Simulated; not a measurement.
{"formula": "LiBeP", "space_group": "P4/nmm", "property": "band gap", "method": {"name": "HSE06, without phonons or spin–orbit coupling, but for the values that name the coupling", "program": "dft", "known_error": "In our tests on 150 semiconductors to which it gave 1 to 4 eV, HSE06 missed the measured gap by 0.3 eV on average, and was up to about 1 eV too narrow in ionic ones."}, "notes": ["HSE06's band edges were sought on its k-mesh, at points where the ground state's bands lie at or near their edges, and where its own levels pointed to a narrower gap. So a place that symmetry doesn't fix is usually taken from those bands, and is only rough.", "Coordinates of k are in the reciprocal axes of the conventional cell."], "values": {"band_gap_eV": 1.76, "gap_type": "indirect", "valence_top_at": "near k = (0.12, 0, 0)", "conduction_bottom_at": "Z", "least_direct_gap_eV": 2.23, "least_direct_gap_at": "near k = (0, 0, 0.27)", "band_gap_with_spin_orbit_eV": 1.75}, "structure": {"origin_choice": 2, "cell": {"a": 3.608, "c": 6.003}, "sites": [["Li", "2c", 0.25, 0.25, 0.3535], ["Be", "2a", 0.75, 0.25, 0], ["P", "2c", 0.25, 0.25, 0.783]], "relaxed_in": "r²SCAN", "starting_structure": "a measured one from the Crystallography Open Database"}, "ground_state": {"method": "r²SCAN", "program": "dft", "energy_above_hull_meV_per_atom": 0, "band_gap_eV": 1.52, "magnetic_order": "none"}, "notes_on_the_results": {"notes": ["The gap with spin–orbit coupling is HSE06's, less the 0.01 eV that the coupling takes from the gap in r²SCAN on this structure."]}, "run_times": {"this_property": ["HSE06 single point with band energies (6 atoms, 128 k-points, bands at 3 k-points): 13 s on 16 vCPUs (AMD EPYC).", "r²SCAN+SOC single point with band energies (6 atoms, 128 k-points, with a search for the band edges over many further k-points): 5 s on 16 vCPUs (AMD EPYC).", "Together these used 4.8 vCPU-minutes.", "Of these, the runs added for a study of the band edges with spin–orbit coupling (methods run: r²SCAN+SOC) used 80 vCPU-seconds.", "A calculation may also rest on runs that weren't added for it."]}}